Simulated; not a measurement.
{"formula": "Mn2RuSn", "space_group": "I-4m2", "property": "Mössbauer parameters", "of": {"nucleus": "119Sn"}, "method": {"name": "r²SCAN", "program": "dft", "known_error": "In our tests its isomer shifts missed 27 measured ones by 0.12 mm/s on average, and its splittings were typically a quarter off, and too large for tin(II)."}, "notes": ["The parameters are for atoms at rest. Velocities are for the γ ray of 23.87 keV. The splitting has the sign of eQVzz, for the excited level's tabulated quadrupole moment Q of −132 mb (Stone, IAEA, INDC(NDS)-0833, 2021).", "The hyperfine field rests on the calculated magnetic order, leaves out its orbital and dipolar parts, and isn't given as a value. At Sb in Pd₂MnSb it was 15% too large (Phys. Rev. C 13, OSTI 7362589).", "The isomer shift is against CaSnO₃ or SnO₂, from the density at the nucleus by a straight line that is fitted to the measured shifts of 27 sites. How well it ranks similar crystals hasn't been tested.", "Spin–orbit coupling is left out, which can move the gradients at and beside Sn. In our tests it moved some heavy elements' by next to nothing, and Bi's in Bi₂Se₃ by over half.", "The gradients are those of the magnetic state, whose order, uneven filling of the orbitals or slight distortion can give a site a gradient or an asymmetry that the structure's symmetry forbids.", "The remaining notes are on the crystal's structure and ground state.", "r²SCAN can give a metal moments that are too large, or that the real one lacks, and can choose the wrong order.", "r²SCAN's large moments on Mn made several metals' volumes over 5% too large in our tests."], "caution": "The crystal's structure or ground state is in some doubt; see the notes after the results.", "structure": {"cell": {"a": 3.977, "c": 7.804}, "sites": [["Mn", "2a", 0, 0, 0], ["Mn", "2c", 0, 0.5, 0.25], ["Ru", "2b", 0, 0, 0.5], ["Sn", "2d", 0, 0.5, 0.75]], "relaxed_in": "r²SCAN", "starting_structure": "a calculated one from the Materials Project"}, "values": {"sites": {"Sn": {"isomer_shift_mm_per_s": 1.39, "quadrupole_splitting_mm_per_s": 0.31, "Vzz_1e21_V_per_m2": -3.78, "asymmetry": 0, "Vzz_axis": "along c", "contact_hyperfine_field_T": null}}}, "ground_state": {"method": "r²SCAN", "program": "dft", "energy_above_hull_meV_per_atom": 0, "magnetic_order": "ferrimagnetic"}, "notes_on_the_results": {"notes": ["At Sn the calculation gives a contact hyperfine field of size 13.0 T.", "By Löwdin's projections, Sn's valence shell holds 1.41 s and 3.32 p electrons, of which the p orbital along the axis of Vzz holds 1.13 electrons, and the two across it 1.09 each on average. These counts move charge from anions to cations, so they compare only between sites with like neighbours, and to about 0.03 electron. In our tests an imbalance of under 0.2 electron followed the gradient poorly. In a few test crystals an s electron was worth about +3.6 mm/s of shift, and a p electron −0.4.", "The remaining notes are on the crystal's structure and ground state.", "The crystal's relaxation began in space group F-43m with 4 atoms in the primitive cell, and didn't keep that symmetry.", "Its opposed Mn moments are equal, as in an antiferromagnet, and it counts as ferrimagnetic only because no symmetry relates their sites.", "Against the structure on which the magnetic orders were first compared, the lowest one's relaxation strains the crystal by up to 21.2%."]}, "run_times": {"this_property": ["r²SCAN single point with electric field gradients, 2 runs (16 atoms, spin-polarised): 96 s (392 k-points) and 1.7 min (768 k-points) on 16 vCPUs.", "r²SCAN single point (16 atoms, 864 k-points, spin-polarised): 3.5 min on 16 vCPUs (Intel Xeon).", "Together these used 1.8 vCPU-hours."]}}